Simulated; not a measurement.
{"formula": "NbI5", "space_group": "P-1", "property": "relaxed structure and ground state", "method": {"name": "LAK", "program": "VASP 6.6.1", "in_general": "The crystal is relaxed with density functional theory in VASP, a plane-wave PAW code, using LAK, a meta-GGA functional, with spin. DFT starts from a learned potential's guess (PET-MAD or PET-OMat) where that lies near the starting structure, and from the starting structure too where the guess goes far. A few collinear magnetic orders are tried wherever a moment survives, and the relaxation keeps the starting symmetry unless such an order lowers it. All this is at 0 K, for perfectly ordered crystals, without zero-point energy, spin–orbit coupling, a Hubbard U or long-range dispersion forces. VASP gives the energies, forces and stresses, and our own optimiser moves the atoms and the cell, with the stress corrected for the finite cutoff.", "caveats": ["Spin–orbit coupling, which is left out, may narrow this gap. In our tests on 207 iodides, pooled over methods from PBE and r²SCAN to hybrids and G₀W₀, it took 0.2 eV off the gap in the median, and up to 0.5."]}, "values": {"volume_Å3_per_atom": 42.32, "density_g_per_cm3": 4.76, "formation_energy_eV_per_atom": -0.498, "band_gap_eV": 1.01, "least_direct_gap_eV": 1.13, "magnetic_order": "none"}, "structure": {"cell": {"a": 7.262, "b": 7.849, "c": 10.683, "alpha": 108.81, "beta": 91.3, "gamma": 116.09}, "sites": [["Nb", "2i", 0.1052, 0.2235, 0.2244], ["I", "2i", 0.0775, 0.8161, 0.5642], ["I", "2i", 0.1245, 0.6151, 0.85], ["I", "2i", 0.2418, 0.1853, 0.9561], ["I", "2i", 0.3104, 0.0093, 0.253], ["I", "2i", 0.4521, 0.5848, 0.3319]], "relaxed_in": "LAK", "starting_structure": "a measured one from the Crystallography Open Database", "before_relaxation": {"space_group": "P-1", "cell": {"a": 6.977, "b": 7.591, "c": 10.322, "alpha": 109.07, "beta": 90.93, "gamma": 116.17}, "sites": [["Nb", "2i", 0.1066, 0.2243, 0.2242], ["I", "2i", 0.0781, 0.8134, 0.5585], ["I", "2i", 0.1271, 0.6116, 0.8508], ["I", "2i", 0.2483, 0.1893, 0.9545], ["I", "2i", 0.3154, 0.0051, 0.2512], ["I", "2i", 0.4618, 0.5921, 0.3364]]}}, "measured": ["Measured at an unlisted temperature: a = 6.977 Å, b = 7.591 Å, c = 10.322 Å, α = 109.07°, β = 90.93° and γ = 116.17° (Zeitschrift für Naturforschung B 35, 12, 1980; COD 7221145). The relaxed volume is 11.5% larger. In the measured cell, the relaxed fractional coordinates put every atom within 0.07 Å of its measured place."], "notes_on_the_results": {"notes": ["Relaxed NbI₅: space group P-1, 12 atoms in the primitive cell, 42.32 Å³ per atom, 4.76 g/cm³", "Neighbours: Nb has 6 I at 2.68 to 3.02 Å [NbI₆ octahedron, uneven bonds, angles 79 to 103°]. I1 has 1 Nb at 2.68 Å. I2 has 1 Nb at 2.73 Å. I3 has 2 Nb at 3.01 and 3.02 Å (101° apart). I4 has 1 Nb at 2.77 Å. I5 has 1 Nb at 2.68 Å.", "The strongest bonds, judged by their lengths, form separate Nb₂I₁₀ groups, and the shortest contact between those is I–I at 4.10 Å.", "Formation energy: −0.498 eV per atom, from bcc Nb (space group Im-3m) and solid I₂ (space group Cmce).", "Magnetism: no moments survive from a start with parallel spins.", "Band gap (LAK): 1.01 eV, indirect, from a point near k = (−0.11, 0.1, 0.02) to a point near k = (0.34, 0.18, −0.36). The least direct gap is 1.13 eV, at a point near k = (0.06, −0.04, 0.08). Spin–orbit coupling, which is left out, may narrow this gap. In our tests on 207 iodides, pooled over methods from PBE and r²SCAN to hybrids and G₀W₀, it took 0.2 eV off the gap in the median, and up to 0.5. Here k is in the reciprocal axes of the conventional cell."]}, "run_times": {"this_calculation": ["VASP, LAK single point (12 atoms, 12 k-points, spin-polarised, light settings): 3.7 min on 4 vCPUs (AMD EPYC).", "The learned potential PET-OMat, finite-difference Hessian to precondition DFT's relaxation, 2 runs (12 atoms): 13 to 14 s each on 4 vCPUs (AMD EPYC).", "VASP, LAK relaxation, 2 runs (12 atoms): 6.1 min (12 k-points, 6 steps) and 7.7 min (48 k-points, 3 steps) on 16 vCPUs (AMD EPYC).", "VASP, LAK single point with band energies (12 atoms, 24 k-points, bands at 199 k-points): 16 min on 16 vCPUs (AMD EPYC).", "Together these used 8.2 vCPU-hours."]}}